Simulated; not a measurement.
{"formula": "PuSb4O12", "space_group": "Im-3", "property": "magnetic ground state among collinear orders", "method": {"name": "r²SCAN", "program": "dft", "known_error": "On compounds of Ce, Yb and the actinides in our tests, it told rightly whether a magnet has a net moment or is an antiferromagnet in 29 of 41, and gave moments to 30 of 43 that have no magnetic order."}, "notes": ["The moments are spins alone, and a site's is that within a sphere whose radius is about 0.4 of its atom's shortest bond.", "The values with spin–orbit coupling rest on a further run, with no atom moved and the spins started along c. All the others leave it out. A small change in an actinide's spin doesn't show that the coupling matters little.", "A partly filled 5f shell has several states in r²SCAN, and a calculation can end in one that is up to 0.1 eV per atom above the lowest, with another gap and another ranking of the magnetic orders.", "The moments on plutonium are the spins alone, without the orbital moment, which opposes the spin and is usually as large or larger. The real moments on plutonium, and their order, may be quite different, or they may vanish.", "r²SCAN puts the filled 5f levels of plutonium too high and the empty ones too low, so the real gap may be much wider than r²SCAN's, as it was by 1.5 to 2 eV in our tests of three dioxides.", "With spin–orbit coupling a gap in r²SCAN is usually too narrow, so it needn't be nearer the real one than the gap without."], "caution": "Some of these results are doubtful; see the notes after them.", "structure": {"cell": {"a": 7.606}, "sites": [["Pu", "2a", 0, 0, 0], ["Sb", "8c", 0.25, 0.25, 0.25], ["O", "24g", 0, 0.1865, 0.2735]], "relaxed_in": "r²SCAN", "starting_structure": "a calculated one from the Alexandria database"}, "values": {"magnetic_order": "ferromagnetic", "kind_of_order_is_decided_in_this_method": false, "net_moment_μB_per_formula_unit": 4.0, "magnetisation_T": 0.21, "site_moments_μB": {"Pu": 3.83}, "with_spin_orbit": {"sizes_of_spin_moments_μB": {"Pu": 3.68}, "net_spin_moment_μB_per_formula_unit": 3.87}, "without_it_on_the_same_k_points": {"sizes_of_spin_moments_μB": {"Pu": 3.83}, "net_spin_moment_μB_per_formula_unit": 4.0}, "list_of_orders": [{"order": "parallel spins", "energy_meV_per_magnetic_atom": 0}, {"order": "spins opposed in half of the Pu–Pu pairs at 6.59 Å", "energy_meV_per_magnetic_atom": 0.2}, {"order": "spins opposed in all of the Pu–Pu pairs at 6.59 Å", "energy_meV_per_magnetic_atom": 0.3}]}, "ground_state": {"method": "r²SCAN", "program": "dft", "energy_above_hull_meV_per_atom": 3}, "notes_on_the_results": {"notes": ["By their coarse meshes of k-points, the list's energies can be several meV off.", "The lowest orders that were compared lie within 1 meV per magnetic atom of each other, so in this method the crystal would order only below about 10 K, if at all, unless other pairs of spins couple more strongly.", "The magnetic order is undecided, since the lowest states are too close to rank with confidence. One of them has opposed spins and no net moment, and the values are for another.", "This is the lowest state found from three collinear starts. The list's distances and energies, per Pu, are from rougher runs with fewer k-points, on the structure relaxed from parallel spins. With the full k-points, and relaxed only where that promised a gain, the best other state lies 0.3 meV per Pu higher."]}}